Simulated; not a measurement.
{"formula": "CaBi2FeO6", "space_group": "R3", "property": "a calculation that gave no result", "of": {"calculation": "the spins' linear response", "settings": {"transition": "Néel", "functional": "r2SCAN"}}, "method": {"name": "the spins' linear response, for the crystal as relaxed in r²SCAN+U (U = 2.5 eV on Fe)", "program": "dft"}, "notes": ["The remaining notes are on the crystal's structure and ground state.", "In our tests on oxides, the gap in r²SCAN with a U missed measured ones by 0.5 eV on average, and was about as often too wide as too narrow.", "r²SCAN+U can choose the wrong magnetic order, or give one to a crystal that really has none."], "caution": "The crystal's structure or ground state is in some doubt; see the notes after the results.", "structure": {"cell": {"a": 5.705, "c": 14.841}, "sites": [["Ca", "3a", 0, 0, 0], ["Bi", "3a", 0, 0, 0.2153], ["Bi", "3a", 0, 0, 0.7224], ["Fe", "3a", 0, 0, 0.5083], ["O", "9b", 0.0001, 0.7266, 0.6071], ["O", "9b", 0.0075, 0.4047, 0.7811]], "relaxed_in": "r²SCAN+U (U = 2.5 eV on Fe)", "starting_structure": "a calculated one from the Alexandria database"}, "ground_state": {"method": "r²SCAN+U", "program": "dft", "energy_above_hull_meV_per_atom": 86, "magnetic_order": "antiferromagnetic", "kind_of_order_is_decided_in_this_method": false}, "notes_on_the_results": {"notes": ["The calculation in r²SCAN gave no ordering temperature. The response leaves out the U with which the crystal was relaxed. The response couldn't be completed, as happens where a moment dies on the finer mesh or the state is unstable, so there are no values.", "The remaining notes are on the crystal's structure and ground state.", "The magnetic order is undecided, since the states that were compared may fill their orbitals differently.", "In its magnetic order, a distortion strains the crystal by up to 0.4% and shifts atoms by up to 0.03 Å, which is averaged out in the structure that is given."]}, "run_times": {"this_calculation": ["r²SCAN single point (20 atoms, 60 k-points, spin-polarised, light settings): 27 s on 16 vCPUs (AMD EPYC).", "r²SCAN single point with exchange couplings, stopped by an error (20 atoms, 108 k-points, spin-polarised): 7.8 min on 16 vCPUs (AMD EPYC).", "Together these used 2.2 vCPU-hours."]}}